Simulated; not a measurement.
{"formula": "CsReCl6", "space_group": "C2/c", "property": "plasma frequency and Fermi velocity", "method": {"name": "r²SCAN+rVV10", "program": "The DFT code and BoltzTraP2 26.3.1", "known_error": "In our tests on 28 metals, its plasma frequencies missed the measured ones by 13% in the median and were mostly too high, most of all in the magnets Fe and FeSn, at 1.7 and 2.6 times the measured."}, "notes": ["BoltzTraP2 interpolated the bands from 1024 irreducible k-points. The sums over the Fermi surface are at 300 K, without spin–orbit coupling. The plasma frequency is Drude's, unscreened. All electrons are taken to have one mean free path λ, which isn't calculated. Correlations that make electrons heavier are left out.", "These are the figures of the magnetic order that is given, and can change much with that order.", "The remaining notes are on the crystal's structure and ground state.", "Without a U, r²SCAN+rVV10 can turn an insulating oxide or halide with moments into a metal.", "The magnetic orders were compared without spin–orbit coupling, which is strong on Re, and can change which is lowest.", "r²SCAN+rVV10 can give a metal moments that are too large, or that the real one lacks, and can choose the wrong order."], "caution": "The crystal's structure or ground state is in some doubt; see the notes after the results.", "values": {"plasma_frequency_eV": 0.8, "rms_fermi_velocity_1e5_m_per_s": 1.04, "resistivity_times_mean_free_path_1e-16_ohm_m2": 85.4, "lowest_plasma_frequency_eV": 0.39, "highest_plasma_frequency_eV": 0.97, "resistivity_times_mean_free_path_along_best_axis_1e-16_ohm_m2": 56.5, "resistivity_times_mean_free_path_along_worst_axis_1e-16_ohm_m2": 315, "spin_polarisation_of_current_percent": 100}, "structure": {"cell": {"a": 11.824, "b": 6.148, "c": 12.128, "beta": 101.68}, "sites": [["Cs", "4e", 0, 0.1089, 0.25], ["Re", "4c", 0.25, 0.25, 0], ["Cl", "8f", 0.0781, 0.3893, 0.8983], ["Cl", "8f", 0.1536, 0.0596, 0.5393], ["Cl", "8f", 0.2139, 0.4185, 0.1609]], "relaxed_in": "r²SCAN+rVV10", "starting_structure": "a calculated one from the Open Quantum Materials Database"}, "ground_state": {"method": "r²SCAN+rVV10", "program": "dft", "energy_above_hull_meV_per_atom": 1, "magnetic_order": "ferromagnetic"}, "notes_on_the_results": {"notes": ["The plasma frequency is 0.97 eV along a, 0.92 along b and 0.39 normal to the ab plane, with a root mean square of 0.80.", "The resistivity times λ is 56.5 × 10⁻¹⁶ Ω m² along a, 70.3 along b and 315 normal to the ab plane, with a harmonic mean of 85.4.", "The mean plasma frequency is 0.80 eV for the majority spin and 0.00 eV for the minority spin, which add in squares. In these sums the two spins have 0.62 and 0.00 states per eV and atom. With one relaxation time, the current's spin polarisation is 100%, in favour of the majority spin.", "The remaining notes are on the crystal's structure and ground state.", "Spin–orbit coupling takes the ground state's density of states at the Fermi level from 0.63 to 0.42 per eV per atom. So large a change may come from a sharp peak, and is then unreliable."]}, "run_times": {"this_property": ["r²SCAN+rVV10 single point with band energies, 8 runs (16 atoms, 240 k-points, spin-polarised): from 37 s (bands at 53 k-points) to 1.7 min (bands at 320 k-points) on 16 vCPUs (Intel Xeon), summing to 11 min.", "BoltzTraP2, band interpolation and Boltzmann transport, 4 runs (16 atoms, 6 bands): from 2 s (53 irreducible k-points) to 5 s (1,024 irreducible k-points) on 4 vCPUs, summing to 13 s.", "Together these used 2.9 vCPU-hours."]}}